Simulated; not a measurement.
{"formula": "Cu2MgO4", "space_group": "I4_1/a", "property": "band gap", "method": {"name": "HSE06, without phonons or spin–orbit coupling, but for the values that name the coupling", "program": "dft", "known_error": "In our one test on a compound with trivalent Cu, Ag or Au, the mixed-valent AgO, HSE06's gap was a few tenths of an eV narrower than the measured one, though it often overstates other metals' gaps between d levels."}, "notes": ["If this gap lies between the filled and the empty d levels of Cu, HSE06 may overstate it, since in pyrite it sets such levels over 1 eV farther apart than GW does (Zhang and Jiang, 2021, Front. Chem. 9, 747972).", "Coordinates of k are in the reciprocal axes of the conventional cell."], "caution": "The crystal's structure or ground state is in some doubt; see the notes after the results.", "values": {"band_gap_eV": 2.12, "gap_type": "direct", "valence_top_at": "Γ", "conduction_bottom_at": "Γ", "least_direct_gap_eV": 2.12, "band_gap_with_spin_orbit_eV": 2.12}, "structure": {"origin_choice": 2, "cell": {"a": 5.369, "c": 9.312}, "sites": [["Cu", "8c", 0, 0, 0], ["Mg", "4b", 0, 0.25, 0.625], ["O", "16f", 0.1568, 0.0468, 0.8272]], "relaxed_in": "r²SCAN", "starting_structure": "a calculated one from the Materials Project"}, "ground_state": {"method": "r²SCAN", "program": "dft", "energy_above_hull_meV_per_atom": 11, "band_gap_eV": 0.92, "magnetic_order": "none"}, "notes_on_the_results": {"notes": ["The valence bands are as high at a point near k = (0.2, 0.6, 0), to within 0.01 eV.", "Spin–orbit coupling doesn't change the gap in r²SCAN on this structure, and so is taken not to change HSE06's.", "In hindsight, the test on AgO probably shows no error of HSE06's.", "The remaining notes are on the crystal's structure and ground state.", "The crystal's relaxation moved far from the starting structure."]}, "run_times": {"this_property": ["HSE06 single point with band energies (14 atoms, 5×5×5 k-mesh, bands at 1 k-point): 40 s on 16 vCPUs (AMD EPYC).", "r²SCAN+SOC single point with band energies (14 atoms, 5×5×5 k-mesh, with a search for the band edges): 92 s on 16 vCPUs (AMD EPYC).", "Together these used 35 vCPU-minutes.", "Of these, the runs added for a study of the band edges with spin–orbit coupling used 25 vCPU-minutes."]}}